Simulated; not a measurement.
{"formula": "Rb2MnP2S6", "space_group": "P2_1/c", "property": "magnetic ground state among collinear orders", "method": {"name": "r²SCAN+rVV10", "program": "dft", "known_error": "On insulators without a U in our tests, it told rightly whether a magnet has a net moment or is an antiferromagnet in 124 of 135, missed measured ordered moments by 0.4 μB on average, and gave an order to 9 of 22 that really have none. Its competing phases and elements may have used one too. Put on one zero, their energies agreed within 0.13 meV per atom in nine of ten, but about one magnetic run in fifty ended in another state."}, "notes": ["The moments are spins alone, and a site's is that within a sphere whose radius is about 0.4 of its atom's shortest bond.", "Without a U, the gap in r²SCAN+rVV10 of a compound with moments on an open d shell can be several times too narrow."], "caution": "Some of these results are doubtful; see the notes after them.", "values": {"magnetic_order": "antiferromagnetic", "kind_of_order_is_decided_in_this_method": true, "net_moment_μB_per_formula_unit": 0.0, "site_moments_μB": {"Mn": [4.37, -4.37]}, "list_of_orders": [{"order": "spins opposed in all of the Mn–Mn pairs at 6.12 Å, all at 7.48 Å and half at 7.59 Å", "energy_meV_per_magnetic_atom": -7.6}, {"order": "the ground state's order (spins opposed in all of the Mn–Mn pairs at 6.12 Å, all at 7.48 Å and none at 7.59 Å)", "energy_meV_per_magnetic_atom": -7.6}, {"order": "spins opposed in all of the Mn–Mn pairs at 6.12 Å, all at 7.48 Å and all at 7.59 Å", "energy_meV_per_magnetic_atom": -7.5}, {"order": "spins opposed in all of the Mn–Mn pairs at 6.12 Å, none at 7.48 Å and half at 7.59 Å", "energy_meV_per_magnetic_atom": -7.1}, {"order": "parallel spins", "energy_meV_per_magnetic_atom": 0}]}, "structure": {"cell": {"a": 6.124, "b": 12.239, "c": 8.991, "beta": 124.55}, "sites": [["Rb", "4e", 0.2949, 0.1745, 0.5244], ["Mn", "2a", 0, 0, 0], ["P", "4e", 0.3423, 0.5408, 0.3728], ["S", "4e", 0.0443, 0.0698, 0.7451], ["S", "4e", 0.2235, 0.6689, 0.4534], ["S", "4e", 0.4727, 0.0774, 0.2481]], "relaxed_in": "r²SCAN+rVV10", "starting_structure": "a measured one from the Crystallography Open Database"}, "ground_state": {"method": "r²SCAN+rVV10", "program": "dft", "energy_above_hull_meV_per_atom": 0}, "notes_on_the_results": {"notes": ["By their coarse meshes of k-points, the list's energies can be several meV off.", "Spins are opposed in all of the Mn–Mn pairs at 6.12 Å and in all at 7.48 Å. The spins form alternating (100) layers, 5.0 Å apart. With its spins parallel, the net moment is 5.00 μB per formula unit, which counts the spin outside the spheres too.", "This is the lowest state found from eight collinear starts. The list's distances and energies, per Mn, are from rougher runs with fewer k-points, on the structure relaxed from parallel spins. With the full k-points, and relaxed only where that promised a gain, this state lies 7.6 meV per Mn below parallel spins. Relaxing this order promised next to no gain, so its structure is the one to which the parallel start relaxed. The list leaves out further states, from −0.7 up."]}}